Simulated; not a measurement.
{"formula": "Hf7SiO16", "space_group": "P1", "property": "effective masses", "method": {"name": "r²SCAN without spin–orbit coupling or phonons, as the bare bands' conductivity masses, averaged over each edge's carriers at 300 K", "program": "The DFT code and BoltzTraP2 26.3.1"}, "notes": ["A carrier's mass is the harmonic mean over directions.", "The distance to the next band is the least at one k-point, among the states within 0.1 eV of the edge.", "The calculated cell is nearly 4 copies of a smaller one. That folds the bands, so the next band can be the same one, brought from another wavevector.", "The remaining notes are on the crystal's structure and ground state.", "The gap in r²SCAN is typically 20 to 30% too narrow, by our tests."], "caution": "Some of these results are doubtful; see the notes after them.", "structure": {"cell": {"a": 7.308, "b": 7.363, "c": 10.115, "alpha": 84.46, "beta": 84.44, "gamma": 86.27}, "sites": [["Hf", "1a", 0, 0, 0], ["Hf", "1a", 0.001, 0.0224, 0.4892], ["Hf", "1a", 0.1693, 0.2613, 0.2176], ["Hf", "1a", 0.1904, 0.2367, 0.7384], ["Hf", "1a", 0.2032, 0.7298, 0.2293], ["Hf", "1a", 0.228, 0.7095, 0.7061], ["Hf", "1a", 0.4604, 0.0563, 0.499], ["Hf", "1a", 0.4912, 0.4981, 0.9871], ["Hf", "1a", 0.6586, 0.78, 0.2157], ["Hf", "1a", 0.6766, 0.7621, 0.7271], ["Hf", "1a", 0.7004, 0.2385, 0.2254], ["Hf", "1a", 0.7165, 0.2256, 0.7226], ["Hf", "1a", 0.9458, 0.5385, 0.4892], ["Hf", "1a", 0.9725, 0.5509, 0.9833], ["Si", "1a", 0.4914, 0.057, 0.9861], ["Si", "1a", 0.5122, 0.5315, 0.4725], ["O", "1a", 0.0369, 0.7957, 0.3961], ["O", "1a", 0.06, 0.7941, 0.8818], ["O", "1a", 0.1168, 0.48, 0.3279], ["O", "1a", 0.13, 0.9953, 0.1681], ["O", "1a", 0.1518, 0.4655, 0.8297], ["O", "1a", 0.1891, 0.9846, 0.6326], ["O", "1a", 0.2345, 0.5278, 0.0877], ["O", "1a", 0.2478, 0.1097, 0.388], ["O", "1a", 0.2744, 0.0879, 0.9194], ["O", "1a", 0.3, 0.5138, 0.5701], ["O", "1a", 0.4198, 0.6776, 0.3406], ["O", "1a", 0.4312, 0.6714, 0.8288], ["O", "1a", 0.4329, 0.2143, 0.121], ["O", "1a", 0.4512, 0.8421, 0.0863], ["O", "1a", 0.4522, 0.1922, 0.6634], ["O", "1a", 0.4861, 0.7906, 0.5844], ["O", "1a", 0.5375, 0.326, 0.4029], ["O", "1a", 0.5598, 0.2719, 0.898], ["O", "1a", 0.6256, 0.9634, 0.8525], ["O", "1a", 0.6275, 0.9909, 0.3338], ["O", "1a", 0.6497, 0.5068, 0.1398], ["O", "1a", 0.6636, 0.479, 0.6101], ["O", "1a", 0.7225, 0.034, 0.0823], ["O", "1a", 0.7237, 0.6118, 0.3886], ["O", "1a", 0.7485, 0.0155, 0.5985], ["O", "1a", 0.7515, 0.5719, 0.8809], ["O", "1a", 0.9094, 0.2049, 0.3439], ["O", "1a", 0.929, 0.736, 0.1285], ["O", "1a", 0.9363, 0.1663, 0.8379], ["O", "1a", 0.9498, 0.7017, 0.6426], ["O", "1a", 0.9559, 0.2952, 0.0901], ["O", "1a", 0.9846, 0.2883, 0.5984]], "relaxed_in": "r²SCAN", "starting_structure": "a calculated one from the Open Quantum Materials Database"}, "values": {"electron_mass_mₑ": 5.3, "electron_masses_by_direction_mₑ": {"at 4° from b": 3.4, "normal to the ab plane": 6.3, "along a": 8.7}, "electron_density_of_states_mass_mₑ": 6.9, "effective_density_of_conduction_states_at_300_K_per_cm3": 4.5e+20, "distance_to_the_next_conduction_band_eV": 0.04, "hole_mass_mₑ": 7.5, "hole_masses_by_direction_mₑ": {"at 15° from the normal to the ab plane": 4.3, "at 16° from [110]": 9.1, "at 6° from [1−10]": 18}, "hole_density_of_states_mass_mₑ": 7.4, "effective_density_of_valence_states_at_300_K_per_cm3": 5.1e+20, "distance_to_the_next_valence_band_eV": 0.02}, "ground_state": {"method": "r²SCAN", "program": "dft", "energy_above_hull_meV_per_atom": 96, "magnetic_order": "none"}, "notes_on_the_results": {"on_the_method": {"known_error": "We have no test on bands as narrow as its electrons' and holes', whose masses depend strongly on the functional, and whose real carriers often hop as small polarons."}}, "run_times": {"this_property": ["r²SCAN single point with band energies, 5 runs (48 atoms, 18 k-points): from 63 s (bands at 50 k-points) to 5.9 min (bands at 320 k-points) on 16 vCPUs (AMD EPYC), summing to 19 min.", "BoltzTraP2, band interpolation and Boltzmann transport (48 atoms, 13 bands, 407 irreducible k-points): 13 s on 4 vCPUs (AMD EPYC).", "Together these used 5.1 vCPU-hours."]}}